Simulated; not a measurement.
{"series": "ZrCp2* (Cp is cyclopentadienyl, C5H5), on the clean faces of conductors", "what_changes": "the face", "about": "These values are gathered from the members' own records, and the series may have further members that aren't given here. A pair of members is compared in the methods that have both. The methods disagree on it if two put it in opposite orders, each by more than any stated margin, and it's otherwise too close to tell if one is within that margin. Signs are counted likewise. A percentage is null where the mean size is within the margin. Agreement between methods doesn't show that they're right.", "quantities": [{"quantity": "the energy of Zr(solid) + 10 CH4(g) → ZrCp2* + 15 H2(g), in eV", "methods_and_checks": ["Plane-wave PAW DFT. rev-vdW-DF2 made the structures and vibrations, from starts that learned potentials proposed, and r²SCAN+rVV10, optB88-vdW and RPBE are single points on those structures. optB88-vdW is close kin to rev-vdW-DF2, so their agreement shows little, and RPBE has no dispersion, so it binds large fragments too weakly. A star marks what is adsorbed. Each fragment is alone in its cell on a clean face, where a film that grows is crowded and rough. Energies are electronic, with no zero-point energy unless they say so. Against 9 binding energies of H, O and small molecules on Ru, Rh and Ir, derived from measurements, the mean absolute error was 0.33 eV (29% of the mean size) in rev-vdW-DF2, 0.49 (43%) in r²SCAN+rVV10, 0.33 (29%) in optB88-vdW and 0.29 (25%) in RPBE. In rev-vdW-DF2, all of them were too strong. RPBE's error is mostly that of NH₃ and two alkanes, which it binds too weakly or not at all. In rev-vdW-DF2, 7 differences between them of over 0.2 eV (0.61 on average) were 25% off, and 100% had the right sign. So rev-vdW-DF2 missed our pass mark (0.2 eV and 25%, with differences under 50% off and 85% right in sign). Trends between faces are barely tested. No measured case had a halogen, a precursor or a large ligand, or was on Mo or a compound. In all 26 whole reactions that were checked against tabulated enthalpies (of metal halides, carbonyls and RuO₄), all four methods put the way from the gaseous precursor to the film too far uphill, by a mean 1.6 to 1.9 eV a molecule (47% to 57% of the mean size). Their spread doesn't show this error, and how it's shared among the steps is unknown."], "members": [{"member": "D0₂₃-ZrAl₃(110)", "rev-vdW-DF2": 8.76, "r²SCAN+rVV10": 9.96, "optB88-vdW": 8.71, "RPBE": 11.34}, {"member": "ZrSi₂(021)", "rev-vdW-DF2": 7.98, "r²SCAN+rVV10": 9.11, "optB88-vdW": 7.89, "RPBE": 10.69}], "agreement": {"margin": 0.05, "all methods but RPBE": {"on_each_member's_sign": {"agree": 2, "disagree": 0}, "on_each_pair's_order": {"agree": 1, "disagree": 0}}, "all methods": {"on_each_member's_sign": {"agree": 2, "disagree": 0}, "on_each_pair's_order": {"agree": 1, "disagree": 0}}, "r²SCAN+rVV10 against rev-vdW-DF2": {"on_each_member's_sign": {"agree": 2, "disagree": 0}, "on_each_pair's_order": {"agree": 1, "disagree": 0}, "mean_difference": 1.17, "mean_absolute_difference_as_percent_of_the_mean_size": 13.9, "mean_absolute_difference_in_changes_between_members_as_percent_of_their_mean_size": 9.0}, "optB88-vdW against rev-vdW-DF2": {"on_each_member's_sign": {"agree": 2, "disagree": 0}, "on_each_pair's_order": {"agree": 1, "disagree": 0}, "mean_difference": -0.07, "mean_absolute_difference_as_percent_of_the_mean_size": 0.8, "mean_absolute_difference_in_changes_between_members_as_percent_of_their_mean_size": 5.1}, "RPBE against rev-vdW-DF2": {"on_each_member's_sign": {"agree": 2, "disagree": 0}, "on_each_pair's_order": {"agree": 1, "disagree": 0}, "mean_difference": 2.64, "mean_absolute_difference_as_percent_of_the_mean_size": 31.6, "mean_absolute_difference_in_changes_between_members_as_percent_of_their_mean_size": 16.7}}}]}